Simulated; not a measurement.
{"formula": "Y2Si2O7", "space_group": "C2/m", "property": "core-level shift in X-ray photoemission", "of": {"line": "O 1s", "reference": "IrO₂, in space group 136"}, "method": {"name": "r²SCAN without spin–orbit coupling, with a core electron taken out of one atom in a supercell of 55 atoms, and the valence electrons relaxed (ΔSCF). Our own script subtracts the reference crystal's result", "program": "VASP 6.6.1, with our DFT code and pydefect 0.10.1 for a charged supercell's images", "known_error": "In our tests on 16 lines of oxides with a gap, 11 shifts were 0.4 to 1.5 eV above the measured ones, by 1.1 on average, and the others, which were Ti's and those of the narrow-gap Bi₂O₂Se, were up to 0.8 below them."}, "notes": ["The hole leaves the supercell charged. The screening part includes a correction of +0.76 eV for its periodic images, with the electrons' permittivity of 2.9 to 3.1 that our DFT code gives in r²SCAN.", "Counted from the valence band's top, as the known error's measurements of such crystals are too, a shift tells as much of that top as of the atom's charge. Counted from the Fermi level, as most spectra are, the line would lie higher by up to that top's real distance from the conduction band. The top is r²SCAN's, whose error differs between kinds of state, so a small shift between two crystals with unlike tops may be the functional's.", "The sites of O are numbered as the structure lists them, and a value without a site is the mean over its atoms.", "A positive shift is a higher binding energy than the reference's. The initial-state part is from the level's depth in the ground state, and the screening part is positive where the hole is screened less well than in the reference. Satellites, vibrations and surfaces are left out.", "The level's depth is from the crystal's own cell, and the screening part from two runs of the supercell with the same settings, with the hole and without. There the hole's atom is a species of its own, and the others may have softer PAW files.", "The reference was calculated at its measured structure.", "The remaining notes are on the crystal's structure and ground state.", "The gap in r²SCAN is typically 20 to 30% too narrow, by our tests."], "structure": {"cell": {"a": 6.884, "b": 8.992, "c": 4.732, "beta": 101.8}, "sites": [["Y", "4g", 0, 0.3065, 0], ["Si", "4i", 0.2179, 0, 0.4128], ["O", "2c", 0, 0, 0.5], ["O", "4i", 0.3798, 0, 0.7144], ["O", "8j", 0.2357, 0.1489, 0.2224]], "relaxed_in": "r²SCAN", "starting_structure": "a measured one from the Crystallography Open Database"}, "values": {"binding_energy_from_the_valence_band_top_eV": 528.61, "binding_energy_shift_eV": -1.39, "initial_state_part_eV": -3.97, "screening_part_eV": 2.58, "binding_energy_from_the_valence_band_top_by_site_eV": {"O1": 529.38, "O2": 528.41, "O3": 528.51}, "binding_energy_shift_by_site_eV": {"O1": -0.62, "O2": -1.59, "O3": -1.49}, "initial_state_part_by_site_eV": {"O1": -3.51, "O2": -4.14, "O3": -4.0}, "screening_part_by_site_eV": {"O1": 2.89, "O2": 2.55, "O3": 2.51}, "counted_from": "the valence band's top", "reference_counted_from": "the Fermi level"}, "ground_state": {"method": "r²SCAN", "program": "our DFT code", "energy_above_hull_meV_per_atom": 0, "magnetic_order": "none"}, "run_times": {"this_property": ["Our DFT code, r²SCAN DFPT permittivity and Born charges with their ground state (11 atoms, 75 k-points, 75-point k-mesh for the density and further k-points of its own for the field's response): 7 s on 16 vCPUs (AMD EPYC).", "pydefect, image-charge correction: 2 s on 4 vCPUs (AMD EPYC).", "Its runs, timed or not, include those on its reference."]}}